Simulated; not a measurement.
{"formula": "Sc3AgGa2", "space_group": "P-3m1", "property": "electric field gradients and quadrupole couplings", "method": {"name": "r²SCAN", "program": "dft", "known_error": "In our tests on 74 crystals, 83 quadrupole couplings of various elements lay typically 10% from the measured ones, and within 25% four times in five, though small ones can be far off."}, "notes": ["The gradients are for atoms at rest. Vzz is the tensor's principal value of largest size. A coupling is the size of eQVzz/h, for the isotope's tabulated quadrupole moment Q (Stone, IAEA, INDC(NDS)-0833, 2021). A site's number counts its element's sites in the structure's order."], "caution": "Some of these results are doubtful; see the notes after them.", "structure": {"cell": {"a": 4.766, "c": 11.696}, "sites": [["Sc", "2c", 0, 0, 0.2463], ["Sc", "2d", "1/3", "2/3", 0.0783], ["Sc", "2d", "1/3", "2/3", 0.581], ["Ag", "2d", "1/3", "2/3", 0.3242], ["Ga", "1a", 0, 0, 0], ["Ga", "1b", 0, 0, 0.5], ["Ga", "2d", "1/3", "2/3", 0.8248]], "relaxed_in": "r²SCAN", "starting_structure": "a calculated one from the Alexandria database"}, "values": {"sites": {"Sc1": {"Vzz_1e21_V_per_m2": 0.78, "asymmetry": 0.0, "isotope": "45Sc", "quadrupole_coupling_size_MHz": 4.16, "highest_NQR_line_MHz": 0.892}, "Sc2": {"Vzz_1e21_V_per_m2": -0.5, "asymmetry": 0.0, "isotope": "45Sc", "quadrupole_coupling_size_MHz": 2.69, "highest_NQR_line_MHz": 0.576}, "Sc3": {"Vzz_1e21_V_per_m2": -0.04}, "Ag": {"Vzz_1e21_V_per_m2": 0.26, "asymmetry": 0.0}, "Ga1": {"Vzz_1e21_V_per_m2": -0.51, "asymmetry": 0.0, "Vzz_axis": "along c (towards a neighbouring Sc)", "isotope": "69Ga", "quadrupole_coupling_size_MHz": 2.11, "highest_NQR_line_MHz": 1.05}, "Ga2": {"Vzz_1e21_V_per_m2": 1.81, "asymmetry": 0.0, "Vzz_axis": "along c (towards a neighbouring Sc)", "isotope": "69Ga", "quadrupole_coupling_size_MHz": 7.47, "highest_NQR_line_MHz": 3.73}, "Ga3": {"Vzz_1e21_V_per_m2": 0.43, "asymmetry": 0.0, "Vzz_axis": "along c (towards a neighbouring Sc)", "isotope": "69Ga", "quadrupole_coupling_size_MHz": 1.78, "highest_NQR_line_MHz": 0.892}}}, "ground_state": {"method": "r²SCAN", "program": "dft", "energy_above_hull_meV_per_atom": 28, "magnetic_order": "none"}, "notes_on_the_results": {"notes": ["At Ga1, a coarser mesh of k-points changes the gradient by 11%.", "By Löwdin's projections, Ga1's p orbital along the axis of Vzz holds 0.87 electrons, and the two across it 0.86 each on average; Ga2's p orbital along the axis of Vzz holds 0.99 electrons, and the two across it 1.03 each on average; Ga3's p orbital along the axis of Vzz holds 0.92 electrons, and the two across it 0.94 each on average. These counts move charge from anions to cations, so they compare only between sites with like neighbours, and to about 0.03 electron. In our tests an imbalance of under 0.2 electron followed the gradient poorly.", "At Sc1, Sc2, Sc3 and Ag, a coarser mesh of k-points may change the gradient by up to a quarter, or by 0.04 × 10²¹ V/m² where it is small.", "At Sc3 the asymmetry comes out as 0.00, and 45Sc's coupling and highest NQR line as 0.211 and 0.045 MHz. Only Vzz is given as a value, and it shows only that the gradient is near zero, since in a metal so small a one may be mostly the k-mesh's noise."]}, "run_times": {"this_property": ["r²SCAN single point with electric field gradients, 2 runs (12 atoms): 9 s (540 k-points) and 18 s (882 k-points) on 16 vCPUs (AMD EPYC).", "r²SCAN single point (12 atoms, 540 k-points): 12 s on 16 vCPUs (AMD EPYC).", "Together these used 10 vCPU-minutes."]}}